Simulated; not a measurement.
{"material": "amorphous SiO₂/largely crystalline HfO₂ with an oxide layer of 75% Sr and 25% V", "family": "dipole layers between amorphous silica and largely crystalline hafnia", "design": {"dopant": "V", "codopant": "Sr", "share": 75}, "added_cations_1e14_per_cm2": {"Sr": 5.44, "V": 1.81}, "method": "Learned potentials made this structure. NEP89 quenched the two films, and PET-MAD relaxed them, and then, with every mass set to 25 u, melted the middle of the stack at 5000 K, held it at 3200 K for 4.5 ps, cooled it to 1400 K in 9 ps and then to 100 K, and relaxed it. r²SCAN at 500 eV (PAW, Γ point, dipole correction) then relaxed it for up to 12 steps, towards 0.12 eV/Å. Atoms tagged 0 stayed where the potentials put them, and those tagged 2 moved as one body. The undoped stacks' and crystalline oxides' values were calculated beforehand in the DFT code, with the same PAW files. A threshold shift is the vacuum step of a blank, which is the same stack with a layer of HfO₂, less this stack's.", "check_against_measurements": "This method missed its check: for six elements, differences between mean shifts were 0.32 V off, where 0.25 was allowed and predicting no change gives 0.44. That supports a large change's direction, and not its size. The other quantities are unchecked. Measured with Sr alone, in other stacks: the most negative of five caps of unknown dose (Kirsch et al., Applied Physics Letters, 2008), whose shifts were 0.25 to 0.6 V in size (Sivasubramani et al., VLSI Symposium 2007). No measured shift was compared for V.", "limits": "There is no silicon channel, gate metal or fixed charge, and the layer was put at the interface by hand. The potentials have no explicit long-range electrostatics. PET-MAD's energies favour large dipoles more than r²SCAN's do, so it probably exaggerates differences between layers. The slab's free faces can set its gap. The melt's height is fixed by an assumed volume for each oxide, which the added thickness mostly repeats.", "note": "This is one small glass. Its step scatters from glass to glass by 0.6 to 1.2 V, depending on the layer, so only the mean of many is a prediction. A state's shares are as the DFT code divides it among the atoms, and another division would give other shares.", "zero_of_the_shifts": "The blank only adds HfO₂ to HfO₂, which should shift nothing, yet its vacuum step lies 0.26 ± 0.05 V from that of the stack with no layer, for an unknown cause. So the zero of these shifts is unsure by about that much, and those from the blank were mostly more negative than the measured ones.", "threshold_shift_of_all_cells_V": {"mean": -0.966, "standard_error": 0.083, "cells": 128, "mean_from_the_stack_with_no_layer": -0.702}, "r2SCAN": {"vacuum_step_hafnia_less_silica_eV": -1.007, "slab_gap_eV": 2.656, "highest_filled_state_shares": {"O": 0.94, "Si": 0.04, "Hf": 0.0, "Sr": 0.01, "V": 0.0}, "lowest_empty_state_shares": {"O": 0.27, "Si": 0.02, "Hf": 0.0, "Sr": 0.01, "V": 0.7}, "threshold_shift_V": -0.669, "largest_force_left_eV_per_angstrom": 0.082, "dopants": {"Sr": {"effective_coordination_number": 5.1, "oxygen_bond_angstrom": 2.535, "share_of_its_oxygens_on_Si": 0.41, "share_of_its_oxygens_on_Hf": 0.48}, "V": {"effective_coordination_number": 3.63, "oxygen_bond_angstrom": 1.696, "share_of_its_oxygens_on_Si": 0.5, "share_of_its_oxygens_on_Hf": 0.0}}, "Si_O_Si_bridges": 43, "oxygens_on_one_Si": 10, "O_O_bonds": 0}, "structure_from_the_learned_potentials": {"cell_angstrom": [10.5, 10.5, 29.0], "elements": "O O O O Si O O Si Si Si O O Si O O O O Si Si O O O O O Si Si O Si O O O O O Si Si Si O Si Si Si Si O O O O O O Si O O O O O O O O O O Si Si Si O O Si O O Si O O O Si O O O Hf O O Hf O O O Hf O O Hf O Hf Hf O O O O Hf Hf Hf O O O Hf Hf O O O O O O O Hf Hf Hf Hf O O Hf Hf O O O O Hf O O Hf Hf O Hf O Hf O O O Hf O O O O O O Hf O O O O O Sr O Sr O O O Sr O Sr V O O Sr O Sr V O O O", "tags": "0100101111100111011011101001101010000000011100100110101000010000011011102121121212222122211211122112222222111111122211111211211212121212222212111111111111111111111", "positions_angstrom": [[6.782, 2.084, 7.35], [8.508, 10.084, 12.363], [2.41, 1.189, 8.147], [6.141, 0.869, 5.11], [10.019, 4.794, 14.66], [6.708, 7.78, 6.379], [4.868, 8.88, 10.439], [0.774, 0.648, 13.113], [10.159, 5.066, 9.632], [8.631, 10.408, 13.963], [0.746, 5.826, 10.593], [4.824, 8.987, 5.231], [7.979, 6.825, 6.797], [1.564, 3.772, 11.926], [4.771, 6.315, 9.578], [4.317, 5.406, 14.43], [10.348, 5.186, 8.032], [2.35, 0.538, 9.597], [8.428, 7.376, 9.725], [9.706, 1.882, 7.753], [1.423, 1.603, 10.398], [8.49, 4.323, 14.186], [8.788, 5.824, 10.044], [5.014, 4.557, 7.547], [5.105, 10.448, 10.831], [10.426, 5.354, 6.417], [1.465, 5.712, 5.965], [0.556, 2.681, 11.194], [2.008, 9.475, 9.267], [2.702, 5.34, 8.242], [10.092, 3.536, 10.207], [10.083, 3.88, 5.86], [10.416, 1.912, 12.466], [9.359, 0.531, 8.587], [7.016, 2.098, 5.737], [4.957, 0.007, 5.838], [5.346, 5.989, 5.289], [6.513, 0.741, 8.207], [1.21, 9.049, 7.87], [5.143, 7.518, 5.898], [9.977, 2.309, 6.206], [7.0, 7.531, 10.445], [0.593, 9.951, 11.957], [0.034, 5.602, 13.253], [9.336, 6.486, 5.921], [7.905, 10.429, 8.226], [3.672, 0.652, 10.469], [2.366, 6.455, 7.116], [0.948, 1.643, 5.871], [5.291, 0.29, 12.365], [6.097, 0.764, 9.784], [7.331, 5.355, 6.986], [9.409, 8.438, 10.479], [8.602, 1.874, 5.397], [4.072, 3.783, 9.957], [1.222, 7.476, 7.661], [6.362, 3.542, 5.337], [3.753, 7.246, 6.762], [2.174, 0.802, 6.551], [5.391, 7.364, 10.614], [5.979, 4.816, 6.267], [10.334, 9.829, 8.146], [5.356, 10.391, 7.436], [4.13, 4.898, 8.864], [1.809, 9.721, 6.523], [9.705, 5.906, 15.844], [1.168, 5.36, 12.089], [3.577, 0.885, 5.731], [9.457, 0.622, 10.19], [5.248, 6.933, 12.225], [9.63, 9.868, 11.226], [8.545, 7.534, 8.116], [7.66, 5.581, 22.063], [0.715, 1.658, 18.167], [2.408, 6.7, 22.36], [2.33, 6.852, 20.271], [6.445, 7.232, 15.7], [9.41, 1.448, 22.361], [2.393, 9.302, 20.027], [7.658, 8.107, 21.871], [5.806, 4.099, 19.399], [4.158, 4.116, 23.46], [4.15, 2.86, 21.877], [5.909, 8.073, 23.823], [2.408, 1.451, 22.361], [8.092, 7.239, 17.887], [5.911, 6.699, 22.355], [4.158, 9.366, 23.458], [2.411, 5.266, 23.89], [9.353, 9.457, 19.915], [3.391, 7.937, 14.328], [0.656, 8.107, 21.874], [7.788, 8.036, 19.759], [2.538, 0.204, 18.5], [4.124, 3.07, 19.612], [5.912, 5.265, 23.883], [0.657, 2.857, 21.879], [3.854, 6.851, 18.174], [5.842, 0.576, 18.174], [5.91, 1.449, 22.36], [9.41, 2.821, 23.831], [2.406, 8.073, 23.829], [5.909, 0.013, 23.886], [2.41, 0.015, 23.887], [4.158, 0.334, 22.068], [7.658, 2.857, 21.876], [5.838, 1.623, 20.172], [9.555, 5.81, 17.899], [7.496, 3.001, 19.692], [0.796, 2.926, 19.753], [4.074, 8.049, 19.732], [3.46, 4.163, 17.793], [5.94, 7.229, 20.207], [0.659, 9.362, 23.458], [7.66, 9.361, 23.456], [9.41, 0.012, 23.888], [8.377, 4.407, 18.614], [7.001, 9.454, 18.614], [4.409, 9.723, 18.715], [9.5, 0.403, 18.47], [9.482, 6.824, 20.14], [7.66, 0.332, 22.069], [2.318, 5.572, 18.639], [7.326, 8.786, 16.525], [9.408, 8.07, 23.826], [0.644, 8.278, 19.752], [2.455, 4.192, 20.145], [7.661, 4.115, 23.456], [7.69, 1.573, 18.262], [9.408, 5.264, 23.885], [4.097, 1.689, 18.091], [0.66, 4.114, 23.463], [2.403, 1.635, 20.161], [5.908, 2.824, 23.828], [2.557, 0.007, 16.506], [0.66, 0.33, 22.068], [0.661, 5.579, 22.07], [2.408, 2.824, 23.833], [9.411, 6.698, 22.356], [4.15, 8.109, 21.874], [9.454, 1.962, 20.178], [4.158, 5.583, 22.068], [9.07, 9.896, 16.846], [0.788, 7.016, 18.078], [4.245, 10.187, 14.559], [7.894, 1.282, 14.384], [7.443, 6.751, 13.655], [5.98, 10.295, 16.334], [0.725, 9.677, 18.282], [2.243, 0.989, 13.601], [0.752, 8.905, 16.029], [6.162, 3.203, 13.231], [4.044, 2.695, 11.967], [7.264, 2.979, 14.422], [2.518, 6.142, 12.449], [6.486, 3.28, 15.838], [2.164, 2.529, 16.187], [10.265, 0.081, 14.307], [5.598, 5.371, 17.116], [3.882, 6.625, 13.438], [8.097, 9.019, 14.595], [0.564, 4.438, 18.401], [0.528, 3.688, 15.103]]}, "structure_after_r2SCAN": {"cell_angstrom": [10.5, 10.5, 29.0], "elements": "O O O O Si O O Si Si Si O O Si O O O O Si Si O O O O O Si Si O Si O O O O O Si Si Si O Si Si Si Si O O O O O O Si O O O O O O O O O O Si Si Si O O Si O O Si O O O Si O O O Hf O O Hf O O O Hf O O Hf O Hf Hf O O O O Hf Hf Hf O O O Hf Hf O O O O O O O Hf Hf Hf Hf O O Hf Hf O O O O Hf O O Hf Hf O Hf O Hf O O O Hf O O O O O O Hf O O O O O Sr O Sr O O O Sr O Sr V O O Sr O Sr V O O O", "tags": "0100101111100111011011101001101010000000011100100110101000010000011011102121121212222122211211122112222222111111122211111211211212121212222212111111111111111111111", "positions_angstrom": [[6.782, 2.084, 7.35], [8.55, 10.079, 12.278], [2.41, 1.189, 8.147], [6.141, 0.869, 5.11], [10.064, 4.687, 14.462], [6.708, 7.78, 6.379], [4.935, 8.858, 10.339], [0.808, 0.607, 13.037], [10.185, 5.042, 9.621], [8.701, 10.27, 13.891], [0.82, 5.804, 10.504], [4.824, 8.987, 5.231], [7.979, 6.825, 6.797], [1.599, 3.747, 11.881], [4.799, 6.304, 9.546], [4.258, 5.169, 14.304], [10.348, 5.186, 8.032], [2.368, 0.518, 9.588], [8.454, 7.35, 9.721], [9.706, 1.882, 7.753], [1.458, 1.586, 10.391], [8.586, 4.138, 13.923], [8.828, 5.808, 10.062], [5.014, 4.557, 7.547], [5.135, 10.412, 10.789], [10.426, 5.354, 6.417], [1.465, 5.712, 5.965], [0.578, 2.66, 11.176], [2.021, 9.459, 9.255], [2.702, 5.34, 8.242], [10.108, 3.516, 10.197], [10.083, 3.88, 5.86], [10.43, 1.871, 12.428], [9.359, 0.531, 8.587], [7.016, 2.098, 5.737], [4.957, 0.007, 5.838], [5.346, 5.989, 5.289], [6.513, 0.741, 8.207], [1.21, 9.049, 7.87], [5.143, 7.518, 5.898], [9.977, 2.309, 6.206], [7.039, 7.464, 10.484], [0.649, 9.918, 11.872], [0.054, 5.595, 13.108], [9.336, 6.486, 5.921], [7.905, 10.429, 8.226], [3.693, 0.606, 10.451], [2.366, 6.455, 7.116], [0.948, 1.643, 5.871], [5.329, 0.198, 12.324], [6.102, 0.787, 9.774], [7.331, 5.355, 6.986], [9.448, 8.414, 10.439], [8.602, 1.874, 5.397], [4.066, 3.783, 9.956], [1.222, 7.476, 7.661], [6.362, 3.542, 5.337], [3.753, 7.246, 6.762], [2.174, 0.802, 6.551], [5.412, 7.342, 10.592], [5.979, 4.816, 6.267], [10.334, 9.829, 8.146], [5.356, 10.391, 7.436], [4.13, 4.898, 8.864], [1.809, 9.721, 6.523], [9.679, 5.766, 15.633], [1.23, 5.338, 11.998], [3.577, 0.885, 5.731], [9.487, 0.63, 10.174], [5.233, 6.921, 12.192], [9.676, 9.848, 11.167], [8.545, 7.534, 8.116], [7.689, 5.324, 21.723], [0.742, 1.447, 17.829], [2.437, 6.443, 22.019], [2.364, 6.605, 19.932], [6.402, 7.059, 15.291], [9.439, 1.191, 22.02], [2.429, 9.063, 19.718], [7.687, 7.85, 21.53], [5.86, 3.844, 19.075], [4.187, 3.859, 23.119], [4.179, 2.603, 21.536], [5.937, 7.816, 23.482], [2.437, 1.194, 22.021], [7.991, 6.93, 17.576], [5.939, 6.442, 22.014], [4.186, 9.108, 23.117], [2.44, 5.009, 23.549], [9.376, 9.196, 19.585], [3.31, 7.724, 14.383], [0.684, 7.849, 21.533], [7.79, 7.792, 19.429], [2.582, -0.028, 18.201], [4.165, 2.844, 19.272], [5.94, 5.008, 23.543], [0.685, 2.6, 21.538], [3.852, 6.665, 17.815], [5.873, 0.346, 17.873], [5.938, 1.192, 22.019], [9.438, 2.564, 23.491], [2.435, 7.816, 23.489], [5.937, -0.244, 23.546], [2.438, -0.242, 23.547], [4.187, 0.077, 21.727], [7.687, 2.6, 21.535], [5.859, 1.369, 19.838], [9.574, 5.598, 17.699], [7.535, 2.727, 19.381], [0.82, 2.694, 19.415], [4.099, 7.812, 19.402], [3.526, 3.947, 17.473], [5.952, 6.973, 19.87], [0.687, 9.105, 23.118], [7.688, 9.104, 23.116], [9.438, -0.246, 23.547], [8.488, 4.144, 18.429], [7.0, 9.207, 18.319], [4.439, 9.497, 18.411], [9.543, 0.162, 18.162], [9.513, 6.57, 19.766], [7.688, 0.075, 21.729], [2.351, 5.34, 18.297], [7.332, 8.53, 16.234], [9.437, 7.813, 23.485], [0.682, 8.053, 19.43], [2.491, 3.956, 19.802], [7.689, 3.858, 23.116], [7.732, 1.318, 17.94], [9.437, 5.007, 23.545], [4.13, 1.461, 17.747], [0.688, 3.856, 23.122], [2.428, 1.404, 19.824], [5.936, 2.567, 23.487], [2.579, -0.232, 16.215], [0.688, 0.073, 21.728], [0.69, 5.322, 21.729], [2.436, 2.567, 23.492], [9.44, 6.441, 22.016], [4.179, 7.852, 21.533], [9.496, 1.677, 19.856], [4.187, 5.326, 21.728], [9.091, 9.593, 16.587], [0.821, 6.808, 17.753], [4.248, 9.982, 14.397], [7.963, 1.127, 14.354], [7.578, 6.606, 13.327], [6.028, 10.068, 16.036], [0.766, 9.466, 17.986], [2.282, 0.984, 13.49], [0.84, 8.581, 15.766], [6.203, 3.031, 13.142], [4.053, 2.643, 11.95], [7.359, 2.826, 14.282], [2.575, 6.123, 12.363], [6.667, 3.197, 15.718], [2.208, 2.314, 15.888], [10.335, -0.028, 14.22], [5.646, 5.227, 16.842], [3.908, 6.499, 13.432], [8.199, 8.806, 14.361], [0.604, 4.223, 18.077], [0.639, 3.633, 14.861]]}, "run_times": ["melt and quench of 2 cells with the learned potential PET-MAD, 64 runs (163 atoms): 2,560 to 5,248 s each on 4 vCPUs (AMD EPYC, Intel Xeon).", "r²SCAN relaxation, 128 runs (163 atoms): 107 to 1,574 s each on 16 vCPUs (AMD EPYC, Intel Xeon).", "HSE06 single point, 4 runs (163 atoms): 439 to 1,027 s each on 16 vCPUs (AMD EPYC, Intel Xeon)."]}